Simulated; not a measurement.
{"formula": "MnAu2(CN)8·8H2O", "space_group": "P-1", "property": "band gap and magnetic moments under pressure", "method": {"name": "r²SCAN+rVV10, from cells of slightly less and more volume with the shape and atoms relaxed, at 0 K", "program": "dft", "known_error": "In our tests of r²SCAN on nine mostly stiff crystals without moments, the gap's dE/d ln V was on average 1.0 eV from the measured one and its dE/dP 7 meV per GPa, though a soft crystal's error per GPa can be many times that, and those tests say nothing of a magnet's slopes."}, "notes": ["Its molecules, chains or layers are only weakly bound to one another, so the modulus, and any slope per GPa, is rough.", "The slopes leave out spin–orbit coupling, which can change them.", "The remaining notes are on the crystal's structure and ground state.", "Without a U, the gap in r²SCAN+rVV10 of a compound with moments on an open d shell can be several times too narrow.", "r²SCAN+rVV10 can choose the wrong magnetic order, or give one to a crystal that really has none."], "caution": "The crystal's structure or ground state is in some doubt; see the notes after the results.", "structure": {"cell": {"a": 6.407, "b": 8.312, "c": 10.249, "alpha": 93.72, "beta": 104.51, "gamma": 99.55}, "sites": [["Mn", "1a", 0, 0, 0], ["Au", "1f", 0.5, 0, 0.5], ["Au", "1g", 0, 0.5, 0.5], ["C", "2i", -0.0062, 0.5752, 0.3187], ["C", "2i", 0.0985, 0.7299, 0.5891], ["C", "2i", 0.3273, 0.0077, 0.3102], ["C", "2i", 0.4518, 0.2236, 0.5525], ["O", "2i", 0.0182, 0.2654, 0.0304], ["O", "2i", 0.267, 0.0325, 0.9073], ["O", "2i", 0.4015, 0.4519, 0.163], ["O", "2i", 0.4116, 0.7017, 1.0005], ["N", "2i", -0.0156, 0.6155, 0.2121], ["N", "2i", 0.1561, 0.8627, 0.6422], ["N", "2i", 0.2313, 0.0128, 0.1997], ["N", "2i", 0.427, 0.3536, 0.5842], ["H", "2i", 0.0207, 0.3113, 0.9441], ["H", "2i", 0.1479, 0.3315, 0.0973], ["H", "2i", 0.2436, 0.9958, 0.8118], ["H", "2i", 0.2618, 0.7226, 0.9729], ["H", "2i", 0.3928, 0.1251, 0.9355], ["H", "2i", 0.4058, 0.6181, 0.0641], ["H", "2i", 0.473, 0.497, 0.2566], ["H", "2i", 0.4997, 0.3931, 0.1265]], "relaxed_in": "r²SCAN+rVV10", "starting_structure": "a calculated one from the Materials Cloud three-dimensional crystals database, as copied in the data set Massive Atomic Diversity"}, "values": {"gap_slope_with_pressure_meV_per_GPa": -207, "gap_slope_with_log_volume_eV": 3.22, "least_direct_gap_slope_with_log_volume_eV": 3.14, "log_moment_slope_with_log_volume": -0.02, "hydrostatic_bulk_modulus_GPa": 15.6}, "ground_state": {"method": "r²SCAN+rVV10", "program": "dft", "energy_above_hull_meV_per_atom": 299, "band_gap_eV": 1.73, "band_gap_with_spin_orbit_eV": 1.74, "magnetic_order": "ferromagnetic", "kind_of_order_is_decided_in_this_method": false}, "notes_on_the_results": {"notes": ["With 2% less and more volume (steps of 0.02 in ln V), and the shape and atoms relaxed, in the same magnetic order, the pressure changes by +0.33 and −0.29 GPa, which is a bulk modulus of 15.6 GPa. Each 1% of volume changes a by 0.60%, b by 0.36% and c by 0.19%, and the angles too.", "The r²SCAN+rVV10 gap changes by −65 meV when squeezed and by +64 meV when stretched, so dE/d ln V is 3.22 eV and dE/dP is −206.9 meV per GPa.", "The least direct gap changes by −63 meV when squeezed and by +63 meV when stretched, so its dE/d ln V is 3.14 eV and its dE/dP is −201.7 meV per GPa.", "The integral of the spin density's size, which is 0.12 μB per atom, changes by +0.03% when squeezed and by −0.03% when stretched, so d ln m/d ln V is −0.02. The net moment doesn't change.", "The remaining notes are on the crystal's structure and ground state.", "The magnetic order is undecided, since the lowest states are too close to rank with confidence."]}, "run_times": {"this_property": ["r²SCAN+rVV10 relaxation in a fixed cell, 11 runs (43 atoms, 84 k-points, spin-polarised): from 37 s (2 steps) to 4.2 min (5 steps) on 16 vCPUs, summing to 25 min.", "r²SCAN+rVV10 single point with band energies, 3 runs (43 atoms, 84 k-points, bands at 83 k-points, spin-polarised): 93 s to 2.2 min each on 16 vCPUs (Intel Xeon), summing to 5.4 min.", "Together these used 8.2 vCPU-hours."]}}